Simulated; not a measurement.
{"formula": "La6AlSi2", "space_group": "Immm", "property": "electric field gradients and quadrupole couplings", "method": {"name": "r²SCAN", "program": "dft", "known_error": "In our tests on 74 crystals, 83 quadrupole couplings of various elements lay typically 10% from the measured ones, and within 25% four times in five, though small ones can be far off."}, "notes": ["The gradients are for atoms at rest. Vzz is the tensor's principal value of largest size. A coupling is the size of eQVzz/h, for the isotope's tabulated quadrupole moment Q (Stone, IAEA, INDC(NDS)-0833, 2021). A site's number counts its element's sites in the structure's order."], "structure": {"cell": {"a": 9.986, "b": 10.416, "c": 10.643}, "sites": [["La", "8l", 0, 0.2012, 0.2436], ["La", "8m", 0.2892, 0, 0.3223], ["La", "8n", 0.268, 0.1792, 0], ["Al", "2a", 0, 0, 0], ["Al", "2c", 0.5, 0.5, 0], ["Si", "4g", 0, 0.3777, 0], ["Si", "4j", 0.5, 0, 0.1112]], "relaxed_in": "r²SCAN", "starting_structure": "a calculated one from the Alexandria database"}, "values": {"sites": {"La1": {"Vzz_1e21_V_per_m2": 15.7, "asymmetry": 0.64, "isotope": "139La", "quadrupole_coupling_size_MHz": 78.0, "highest_NQR_line_MHz": 16.0}, "La2": {"Vzz_1e21_V_per_m2": 9.47, "asymmetry": 0.71, "isotope": "139La", "quadrupole_coupling_size_MHz": 47.2, "highest_NQR_line_MHz": 9.58}, "La3": {"Vzz_1e21_V_per_m2": -12.0, "asymmetry": 0.52, "isotope": "139La", "quadrupole_coupling_size_MHz": 59.6, "highest_NQR_line_MHz": 12.4}, "Al1": {"Vzz_1e21_V_per_m2": -1.21, "asymmetry": 0.23, "Vzz_axis": "along b", "isotope": "27Al", "quadrupole_coupling_size_MHz": 4.29, "highest_NQR_line_MHz": 1.27}, "Al2": {"Vzz_1e21_V_per_m2": -1.43, "asymmetry": 0.79, "Vzz_axis": "along c", "isotope": "27Al", "quadrupole_coupling_size_MHz": 5.08, "highest_NQR_line_MHz": 1.39}, "Si1": {"Vzz_1e21_V_per_m2": 3.44, "asymmetry": 0.16}, "Si2": {"Vzz_1e21_V_per_m2": -1.75, "asymmetry": 0.27}}}, "ground_state": {"method": "r²SCAN", "program": "dft", "energy_above_hull_meV_per_atom": 20, "magnetic_order": "none"}, "notes_on_the_results": {"notes": ["By Löwdin's projections, Al1's p orbital along the axis of Vzz holds 0.78 electrons, and the two across it 0.77 each on average; Al2's p orbital along the axis of Vzz holds 0.87 electrons, and the two across it 0.83 each on average. These counts move charge from anions to cations, so they compare only between sites with like neighbours, and to about 0.03 electron. In our tests an imbalance of under 0.2 electron followed the gradient poorly.", "At La1, La2, La3, Si1 and Si2, a coarser mesh of k-points may change the gradient by up to a quarter, or by 0.04 × 10²¹ V/m² where it is small."]}, "run_times": {"this_property": ["r²SCAN single point with electric field gradients, 2 runs (18 atoms): 16 s (192 k-points) and 18 s (7×7×7 k-mesh) on 16 vCPUs (AMD EPYC).", "r²SCAN single point (18 atoms, 192 k-points): 28 s on 16 vCPUs (AMD EPYC).", "Together these used 17 vCPU-minutes."]}}